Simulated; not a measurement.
{"formula": "RuTe2", "space_group": "Pa-3", "property": "refractive index and optical absorption", "method": {"name": "r²SCAN by independent particles, moved to HSE06's gap, without excitons, local fields, phonons or spin–orbit coupling", "program": "dft", "known_error": "In our tests on 54 crystals with direct gaps over 1.2 eV, it missed the refractive index measured below the gap by 3% on average, while Abbe numbers were about a quarter too high, and absorption near the edge was often only half the measured."}, "notes": ["If p, d or f levels of Te form a band edge, spin–orbit coupling mixes them, which can brighten a weak or forbidden transition, though not one that parity forbids.", "The onsets share the error of HSE06's gap. In our tests on 13 compounds of Ru, Rh or Os without moments, to which it gave under 2.3 eV, HSE06's gap was always wider than the measured one, by 0.35 eV on average.", "The remaining notes are on the crystal's structure and ground state.", "A real form can lie above another if it is made at high pressure or temperature. DFT can also misrank two forms, as r²SCAN puts rutile above anatase, and hcp Co above bcc."], "caution": "Some of these results are doubtful; see the notes after them.", "structure": {"cell": {"a": 6.442}, "sites": [["Ru", "4a", 0, 0, 0], ["Te", "8c", 0.3734, 0.3734, 0.3734]], "relaxed_in": "r²SCAN", "starting_structure": "a measured one from the Crystallography Open Database"}, "values": {"refractive_index_at_long_wavelengths": 3.95, "electronic_permittivity": 15.6, "refractive_index_at_589_nm": 4.93, "abbe_number": null, "onset_of_direct_absorption_at_1_per_μm_eV": 1.21, "onset_above_band_gap_eV": 0.47, "onset_of_direct_absorption_at_10_per_μm_eV": 2.24, "direct_absorption_at_589_nm_per_μm": 5.8, "efficiency_of_an_ideal_solar_cell_0.5_μm_thick_by_direct_absorption_percent": 16.1}, "ground_state": {"method": "r²SCAN", "program": "dft", "energy_above_hull_meV_per_atom": 11, "magnetic_order": "none"}, "notes_on_the_results": {"notes": ["Every transition is moved up by 0.50 eV, which makes the least direct gap 1.01 eV, as in HSE06. The band gap in HSE06 is 0.74 eV, and without phonons nothing is absorbed between the two.", "The transition across r²SCAN's least direct gap, at Γ, is weak: its Kane energy 2|p|²/m is 0.38 eV, as a mean over polarisations. That is summed over the 3 transitions within about 0.03 eV of the lowest. The first transition at that point whose mean Kane energy is 1 eV or more lies 0.96 eV higher.", "Up to 8 eV, the mean ε₂, smoothed, has peaks of 24 at 4.2 eV and 7.5 at 7.1 eV.", "Light of 589 nm lies above the direct gap, so the index there is the real part of a complex one, which we haven't tested and which can change fast with the wavelength. The index rises by 0.5363 from 656 to 486 nm, for an Abbe number of 7.3, which doesn't count, since the crystal absorbs at or near those wavelengths.", "Sunlight (AM1.5G) offers 58.5 mA/cm² above the band gap of 0.74 eV, of which a film 500 nm thick on a mirror, with no reflection at its front, absorbs 39.0 by direct transitions. With only the radiative loss of a perfect absorber with that gap, a film's efficiency would be 16.1%.", "The remaining notes are on the crystal's structure and ground state.", "The crystal lies 11 meV per atom above another structure of this formula, a measured one (COD 1528256) in space group Pnnm.", "In r²SCAN, a gap as narrow as this crystal's is often half the real one, or less."]}, "run_times": {"this_property": ["HSE06 single point with band energies (12 atoms, 54 k-points, bands at 2 k-points): 36 s on 16 vCPUs (AMD EPYC).", "HSE06 single point (12 atoms, 54 k-points): 31 s on 16 vCPUs (AMD EPYC).", "r²SCAN single point with independent-particle optics, 2 runs (12 atoms, 128 k-points): 15 s (1 k-point for the optics, 38 empty bands) and 5.3 min (71 empty bands) on 4 vCPUs (AMD EPYC).", "Together these used 40 vCPU-minutes."]}}